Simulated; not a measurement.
{"formula": "C6H12O14P2Zn", "space_group": "P-1", "property": "electric field gradients and quadrupole couplings", "method": {"name": "r²SCAN+rVV10", "program": "dft", "known_error": "In our tests on 74 crystals, 83 quadrupole couplings of various elements lay typically 10% from the measured ones, and within 25% four times in five, though small ones can be far off."}, "notes": ["The gradients are for atoms at rest. Vzz is the tensor's principal value of largest size. A coupling is the size of eQVzz/h, for the isotope's tabulated quadrupole moment Q (Stone, IAEA, INDC(NDS)-0833, 2021). A site's number counts its element's sites in the structure's order.", "Our tests had no ²H. Where water or a CH₃, NH₃ or NH₄ group turns, a measured coupling is an average, and can be far smaller.", "The remaining notes are on the crystal's structure and ground state.", "The gap in r²SCAN+rVV10 is typically 20 to 30% too narrow, by our tests."], "caution": "Some of these results are doubtful; see the notes after them.", "structure": {"cell": {"a": 5.066, "b": 5.31, "c": 11.747, "alpha": 86.73, "beta": 88.59, "gamma": 86.29}, "sites": [["Zn", "1a", 0, 0, 0], ["H", "2i", 0.0571, 0.9942, 0.3998], ["H", "2i", 0.2112, 0.1564, 0.7982], ["H", "2i", 0.2983, 0.0616, 0.2826], ["H", "2i", 0.3796, 0.7568, 0.8346], ["H", "2i", 0.4385, 0.1254, 0.8879], ["H", "2i", 0.4499, 0.3049, 0.5545], ["C", "2i", -0.0174, 0.6423, 0.6751], ["C", "2i", 0.1328, 0.1252, 0.3355], ["C", "2i", 0.2102, 0.5696, 0.5992], ["P", "2i", 0.2674, 0.4942, 0.1348], ["O", "2i", 0.0861, 0.5485, 0.2485], ["O", "2i", 0.1603, 0.2888, 0.0732], ["O", "2i", 0.2801, 0.7552, 0.078], ["O", "2i", 0.281, 0.045, 0.8605], ["O", "2i", 0.2964, 0.3313, 0.6101], ["O", "2i", 0.3036, 0.7259, 0.5309], ["O", "2i", 0.4504, 0.5826, 0.8177]], "relaxed_in": "r²SCAN+rVV10", "starting_structure": "a measured one from the Crystallography Open Database"}, "values": {"sites": {"Zn": {"Vzz_1e21_V_per_m2": 2.84, "asymmetry": 0.21, "Vzz_axis": "towards a neighbouring O", "isotope": "67Zn", "quadrupole_coupling_size_MHz": 8.39, "highest_NQR_line_MHz": 2.49}, "H1": {"Vzz_1e21_V_per_m2": 2.9, "asymmetry": 0.05, "isotope": "2H", "quadrupole_coupling_size_MHz": 0.201, "highest_NQR_line_MHz": 0.153}, "H2": {"Vzz_1e21_V_per_m2": 3.87, "asymmetry": 0.09, "isotope": "2H", "quadrupole_coupling_size_MHz": 0.268, "highest_NQR_line_MHz": 0.207}, "H3": {"Vzz_1e21_V_per_m2": 2.96, "asymmetry": 0.05, "isotope": "2H", "quadrupole_coupling_size_MHz": 0.205, "highest_NQR_line_MHz": 0.156}, "H4": {"Vzz_1e21_V_per_m2": 2.76, "asymmetry": 0.12, "isotope": "2H", "quadrupole_coupling_size_MHz": 0.191, "highest_NQR_line_MHz": 0.149}, "H5": {"Vzz_1e21_V_per_m2": 2.79, "asymmetry": 0.15, "isotope": "2H", "quadrupole_coupling_size_MHz": 0.193, "highest_NQR_line_MHz": 0.152}, "H6": {"Vzz_1e21_V_per_m2": 2.35, "asymmetry": 0.15, "isotope": "2H", "quadrupole_coupling_size_MHz": 0.163, "highest_NQR_line_MHz": 0.128}, "C1": {"Vzz_1e21_V_per_m2": -3.09, "asymmetry": 0.88}, "C2": {"Vzz_1e21_V_per_m2": 3.21, "asymmetry": 0.19}, "C3": {"Vzz_1e21_V_per_m2": 3.61, "asymmetry": 0.78}, "P": {"Vzz_1e21_V_per_m2": -5.28, "asymmetry": 0.92}, "O1": {"Vzz_1e21_V_per_m2": 15.7, "asymmetry": 0.47, "isotope": "17O", "quadrupole_coupling_size_MHz": 9.7, "highest_NQR_line_MHz": 2.8}, "O2": {"Vzz_1e21_V_per_m2": 9.88, "asymmetry": 0.12, "isotope": "17O", "quadrupole_coupling_size_MHz": 6.12, "highest_NQR_line_MHz": 1.83}, "O3": {"Vzz_1e21_V_per_m2": 8.69, "asymmetry": 0.41, "isotope": "17O", "quadrupole_coupling_size_MHz": 5.38, "highest_NQR_line_MHz": 1.56}, "O4": {"Vzz_1e21_V_per_m2": -11.7, "asymmetry": 0.9, "isotope": "17O", "quadrupole_coupling_size_MHz": 7.27, "highest_NQR_line_MHz": 1.96}, "O5": {"Vzz_1e21_V_per_m2": 12.2, "asymmetry": 0.2, "isotope": "17O", "quadrupole_coupling_size_MHz": 7.56, "highest_NQR_line_MHz": 2.25}, "O6": {"Vzz_1e21_V_per_m2": -13.3, "asymmetry": 0.41, "isotope": "17O", "quadrupole_coupling_size_MHz": 8.23, "highest_NQR_line_MHz": 2.39}, "O7": {"Vzz_1e21_V_per_m2": 11.9, "asymmetry": 0.69, "isotope": "17O", "quadrupole_coupling_size_MHz": 7.38, "highest_NQR_line_MHz": 2.05}}}, "ground_state": {"method": "r²SCAN+rVV10", "program": "dft", "energy_above_hull_meV_per_atom": 133, "magnetic_order": "none"}, "notes_on_the_results": {"notes": ["Where the asymmetry is near 1, Vzz's sign and axis say little.", "The remaining notes are on the crystal's structure and ground state.", "Its volume ends 6% smaller than in the measured structure from which it began. The calculation leaves out thermal and zero-point expansion."]}, "run_times": {"this_property": ["r²SCAN+rVV10 single point with electric field gradients (35 atoms, 128 k-points): 16 s on 16 vCPUs (AMD EPYC)."]}}